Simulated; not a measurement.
{"formula": "Sb2S3", "space_group": "Pnma", "property": "band gap under pressure", "method": {"name": "r²SCAN+rVV10, from cells of slightly less and more volume with the shape and atoms relaxed, at 0 K", "program": "our DFT code", "known_error": "In our tests of r²SCAN on nine mostly stiff crystals without moments, the gap's dE/d ln V was on average 1.0 eV from the measured one and its dE/dP 7 meV per GPa, though a soft crystal's error per GPa can be many times that."}, "notes": ["Its molecules, chains or layers are only weakly bound to one another, so the modulus, and any slope per GPa, is rough.", "The slopes leave out spin–orbit coupling, which can change them.", "The remaining notes are on the crystal's structure and ground state.", "The gap in r²SCAN+rVV10 is typically 20 to 30% too narrow, by our tests."], "caution": "Some of these results are doubtful; see the notes after them.", "structure": {"cell": {"a": 11.479, "b": 3.842, "c": 11.214}, "sites": [["Sb", "4c", 0.0289, 0.25, 0.1732], ["Sb", "4c", 0.3526, 0.25, 0.965], ["S", "4c", 0.0496, 0.25, 0.6223], ["S", "4c", 0.2046, 0.25, 0.3091], ["S", "4c", 0.376, 0.25, 0.5608]], "relaxed_in": "r²SCAN+rVV10", "starting_structure": "a measured one from the Crystallography Open Database"}, "values": {"gap_slope_with_pressure_meV_per_GPa": -48.8, "gap_slope_with_log_volume_eV": 1.23, "least_direct_gap_slope_with_log_volume_eV": null, "hydrostatic_bulk_modulus_GPa": 25.1}, "measured": ["The measured bulk modulus is 27.2 GPa, at 300 K, by x-ray diffraction under pressure, on a powder (Efthimiopoulos et al., Scientific Reports, 2016).", "Crystals usually soften as they warm, so a modulus that is measured at room temperature tends to lie below the true one at 0 K.", "Measured: bulk modulus 27.2 GPa (300 K, synchrotron powder XRD).", "Measured: pressure slope of the gap -70 meV/GPa."], "ground_state": {"method": "r²SCAN+rVV10", "program": "our DFT code", "energy_above_hull_meV_per_atom": 0, "band_gap_eV": 1.47, "band_gap_with_spin_orbit_eV": 1.42, "magnetic_order": "none"}, "notes_on_the_results": {"notes": ["With 2% less and more volume (steps of 0.02 in ln V), and the shape and atoms relaxed, the pressure changes by +0.55 and −0.46 GPa, which is a bulk modulus of 25.1 GPa. Each 1% of volume changes a by 0.59%, b by 0.06% and c by 0.35%.", "The r²SCAN+rVV10 gap changes by −25 meV when squeezed and by +24 meV when stretched, so dE/d ln V is 1.23 eV and dE/dP is −48.8 meV per GPa.", "The least direct gap changes by −85 meV when squeezed and by +6 meV when stretched. Those make no single slope. The squeezed side alone gives a dE/d ln V of 4.24 eV and the stretched side 0.30, and neither counts as a result.", "The remaining notes are on the crystal's structure and ground state.", "Only estimates put some other structures of this formula higher, so one may still be lower. They rest partly on a stored DFT result in ABINIT's r²SCAN, shifted by a fit to the scale of our DFT code's r²SCAN+rVV10, and partly on a structure that a learned potential relaxed, and DFT didn't."]}, "run_times": {"this_property": ["Our DFT code, r²SCAN+rVV10 relaxation in a fixed cell, 8 runs (20 atoms, 90 k-points): from 30 s (3 steps) to 1.7 min (7 steps) on 16 vCPUs (AMD EPYC), summing to 6.8 min.", "Our DFT code, r²SCAN+rVV10 single point with band energies, 3 runs (20 atoms, 20 k-points, bands at 25 k-points): 8 to 17 s each on 16 vCPUs, summing to 34 s.", "Together these used 2.0 vCPU-hours."]}}